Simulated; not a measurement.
{"material": "amorphous SiO₂/largely crystalline HfO₂ with an oxide layer of 50% La and 50% Zr, at 3.6×10¹⁴ cations/cm²", "family": "thinner and thicker dipole layers between amorphous silica and largely crystalline hafnia", "design": {"dopant": "La", "codopant": "Zr", "share": 50, "cations": 4}, "added_cations_1e14_per_cm2": {"La": 1.81, "Zr": 1.81}, "method": "Learned potentials made this structure. NEP89 quenched the two films, and PET-MAD relaxed them, and then, with every mass set to 25 u, melted the middle of the stack at 5000 K, held it at 3200 K for 4.5 ps, cooled it to 1400 K in 9 ps and then to 100 K, and relaxed it. r²SCAN at 500 eV (PAW, Γ point, dipole correction) then relaxed it for up to 12 steps, towards 0.12 eV/Å. Atoms tagged 0 stayed where the potentials put them, and those tagged 2 moved as one body. The undoped stacks' and crystalline oxides' values were calculated beforehand in the DFT code, with the same PAW files. A threshold shift is the vacuum step of a blank, which is the same stack with a layer of HfO₂, less this stack's. The blank's layer has as many cations as this one. What HSE06 adds to the blank is taken from a blank with eight. No cell was tested for whether bonds still join the silica to the hafnia.", "check_against_measurements": "At this dose the method failed its check. With La, Al and Y, mean shifts from the blank were 0.165 V off, where predicting no shift gives 0.166, though the three came out in the measured order. From the stack with no layer, which wasn't the check's zero, they were 0.05 V off. The measured values were interpolated or scaled from other doses, and the other elements and quantities are unchecked at this one. Measured with La alone, in other stacks: −55 mV for each 10¹⁴/cm² (Suarez-Segovia et al., IEEE Electron Device Letters), and −0.35 V from a cap of unknown dose (Sato et al., VLSI Symposium 2008). No measured shift was compared for Zr.", "limits": "There is no silicon channel, gate metal or fixed charge, and the layer was put at the interface by hand. The potentials have no explicit long-range electrostatics. PET-MAD's energies favour large dipoles more than r²SCAN's do, so it probably exaggerates differences between layers. The slab's free faces can set its gap. The melt's height is fixed by an assumed volume for each oxide, which the added thickness mostly repeats.", "note": "This is one small glass. Its step scatters from glass to glass by 0.6 to 1.2 V, depending on the layer, so only the mean of many is a prediction. A state's shares are as the DFT code divides it among the atoms, and another division would give other shares.", "zero_of_the_shifts": "The blank only adds HfO₂ to HfO₂, which should shift nothing, yet its vacuum step lies 0.21 ± 0.05 V from that of the stack with no layer, for an unknown cause. So the zero of these shifts is unsure by about that much, and those from the blank were mostly more negative than the measured ones.", "threshold_shift_of_all_cells_V": {"mean": -0.257, "standard_error": 0.071, "cells": 127, "mean_from_the_stack_with_no_layer": -0.046}, "r2SCAN": {"vacuum_step_hafnia_less_silica_eV": -0.773, "slab_gap_eV": 3.898, "highest_filled_state_shares": {"Si": 0.0, "O": 0.96, "Hf": 0.03, "La": 0.0, "Zr": 0.01}, "lowest_empty_state_shares": {"Si": 0.0, "O": 0.51, "Hf": 0.49, "La": 0.0, "Zr": 0.0}, "threshold_shift_V": -1.396, "largest_force_left_eV_per_angstrom": 0.779, "dopants": {"La": {"effective_coordination_number": 4.83, "oxygen_bond_angstrom": 2.431, "share_of_its_oxygens_on_Si": 0.58, "share_of_its_oxygens_on_Hf": 0.5}, "Zr": {"effective_coordination_number": 4.98, "oxygen_bond_angstrom": 2.051, "share_of_its_oxygens_on_Si": 0.4, "share_of_its_oxygens_on_Hf": 0.6}}, "Si_O_Si_bridges": 44, "oxygens_on_one_Si": 8, "O_O_bonds": 0}, "structure_from_the_learned_potentials": {"cell_angstrom": [10.5, 10.5, 28.0], "elements": "Si Si O O Si O Si O Si Si O O O O O O Si O O Si O O Si O O O O O Si O O O O Si O O Si Si O O Si O Si Si O O Si Si O O O O O O Si O O O O O O O Si O O Si O Si Si O O Si O O O O O O Hf O Hf O O O Hf O O O O O O O Hf O O Hf O O O Hf O Hf Hf Hf Hf O Hf O Hf Hf O Hf O O O O O Hf O O Hf Hf O O Hf Hf O O O O O O O O O Hf Hf O O O Hf O Hf Hf O La O O Zr Zr O O O La O", "tags": "01010000111000011101111001001111111001100001110001010110001110011110111022211112211121111122122211112122122121122121211221212111121112221121111211111111111", "positions_angstrom": [[4.026, 0.804, 6.008], [9.245, 3.724, 10.49], [7.85, 9.579, 5.162], [8.088, 9.497, 9.8], [6.425, 9.243, 5.92], [7.815, 1.216, 8.376], [9.622, 6.257, 5.837], [5.628, 2.714, 8.655], [4.983, 8.067, 11.01], [2.71, 2.659, 10.501], [1.839, 5.644, 12.192], [0.784, 2.546, 5.317], [5.471, 4.987, 5.368], [0.204, 5.222, 5.137], [9.85, 6.064, 7.456], [5.311, 7.678, 9.434], [6.934, 2.117, 9.457], [1.864, 9.836, 9.319], [6.724, 6.075, 7.429], [6.42, 6.531, 8.969], [10.129, 4.039, 9.157], [3.734, 3.823, 10.1], [0.957, 5.0, 11.013], [9.876, 7.841, 5.49], [8.093, 5.905, 5.328], [4.391, 9.6, 11.198], [2.8, 4.302, 5.256], [1.184, 4.244, 7.33], [8.767, 8.066, 10.279], [6.555, 1.239, 10.73], [1.322, 5.825, 9.608], [2.19, 1.946, 9.165], [2.531, 10.269, 13.118], [4.81, 4.067, 8.931], [5.744, 5.206, 9.583], [3.598, 0.368, 7.541], [8.024, 10.09, 8.285], [2.465, 7.146, 12.408], [6.404, 7.982, 11.721], [4.524, 2.376, 5.852], [1.084, 0.961, 5.62], [5.212, 10.276, 5.536], [9.383, 9.387, 5.732], [0.888, 10.431, 13.039], [9.46, 2.531, 11.572], [3.386, 1.574, 11.473], [1.238, 4.073, 5.718], [2.177, 0.593, 8.33], [4.113, 4.438, 7.509], [4.972, 0.485, 13.386], [6.049, 7.687, 5.521], [3.993, 7.078, 11.854], [2.629, 0.649, 5.14], [10.282, 8.234, 9.699], [9.648, 2.254, 13.2], [6.734, 9.429, 7.522], [9.28, 9.691, 7.337], [1.032, 0.646, 7.208], [7.775, 3.458, 9.901], [1.468, 3.455, 11.152], [1.751, 8.142, 11.387], [10.432, 10.447, 5.039], [4.257, 4.004, 5.952], [9.868, 3.598, 14.084], [7.898, 6.868, 9.596], [0.928, 9.125, 10.428], [0.364, 10.239, 11.48], [0.467, 5.274, 8.35], [3.841, 0.23, 12.25], [8.867, 8.033, 11.874], [0.583, 1.471, 13.408], [6.55, 6.152, 5.835], [5.529, 9.869, 22.149], [7.995, 8.45, 20.807], [2.98, 9.992, 22.263], [9.764, 1.17, 17.037], [2.833, 1.267, 16.733], [0.272, 5.0, 20.086], [1.041, 1.212, 17.802], [0.002, 10.02, 22.306], [9.831, 1.446, 21.953], [1.932, 6.556, 18.537], [1.476, 9.975, 18.623], [9.287, 6.705, 14.301], [9.598, 4.783, 21.82], [9.672, 8.171, 16.883], [5.714, 1.224, 16.798], [5.521, 4.318, 17.354], [3.695, 3.101, 18.968], [6.773, 8.453, 16.953], [3.091, 6.65, 22.19], [8.019, 4.598, 20.636], [4.565, 1.429, 18.503], [0.594, 3.109, 22.099], [8.464, 6.475, 22.28], [6.751, 10.054, 20.58], [7.304, 5.709, 16.252], [4.38, 9.366, 15.726], [2.599, 4.552, 16.965], [9.039, 4.945, 15.3], [5.559, 1.394, 20.344], [3.002, 8.495, 17.992], [4.234, 8.332, 21.701], [1.924, 3.105, 20.574], [5.421, 7.683, 15.811], [2.747, 8.359, 20.287], [1.636, 10.056, 20.656], [7.276, 4.941, 13.785], [4.286, 1.146, 21.953], [7.816, 1.516, 17.305], [9.374, 4.541, 17.394], [9.656, 8.125, 21.858], [0.404, 6.535, 22.162], [5.585, 8.327, 20.123], [2.824, 4.897, 20.346], [4.363, 7.01, 17.568], [5.812, 1.836, 22.961], [0.791, 4.968, 17.861], [0.292, 1.232, 20.249], [8.682, 3.055, 22.662], [6.96, 6.424, 20.763], [7.466, 4.656, 18.041], [8.07, 0.965, 21.232], [7.406, 2.713, 18.752], [4.354, 5.033, 21.855], [3.99, 5.068, 18.359], [0.535, 5.665, 15.868], [4.686, 5.815, 15.001], [2.211, 7.232, 13.987], [3.51, 3.11, 22.024], [0.239, 8.243, 20.275], [5.383, 5.196, 20.039], [1.899, 8.474, 16.42], [5.582, 6.862, 22.137], [2.764, 1.241, 20.432], [1.717, 6.56, 20.592], [5.971, 4.255, 15.255], [4.473, 2.94, 14.842], [6.042, 4.388, 22.641], [1.106, 3.061, 18.569], [4.314, 0.859, 15.388], [7.636, 10.328, 18.65], [8.221, 8.391, 18.121], [6.871, 2.903, 21.722], [8.432, 1.279, 13.6], [2.582, 4.814, 14.712], [6.682, 8.054, 14.273], [7.739, 6.537, 18.859], [7.634, 6.867, 13.118], [0.417, 7.852, 15.311], [0.201, 9.396, 14.041], [7.615, 3.16, 16.052], [9.839, 5.052, 11.347], [7.248, 10.362, 12.325], [4.109, 10.07, 18.601]]}, "structure_after_r2SCAN": {"cell_angstrom": [10.5, 10.5, 28.0], "elements": "Si Si O O Si O Si O Si Si O O O O O O Si O O Si O O Si O O O O O Si O O O O Si O O Si Si O O Si O Si Si O O Si Si O O O O O O Si O O O O O O O Si O O Si O Si Si O O Si O O O O O O Hf O Hf O O O Hf O O O O O O O Hf O O Hf O O O Hf O Hf Hf Hf Hf O Hf O Hf Hf O Hf O O O O O Hf O O Hf Hf O O Hf Hf O O O O O O O O O Hf Hf O O O Hf O Hf Hf O La O O Zr Zr O O O La O", "tags": "01010000111000011101111001001111111001100001110001010110001110011110111022211112211121111122122211112122122121122121211221212111121112221121111211111111111", "positions_angstrom": [[4.026, 0.804, 6.008], [9.253, 3.766, 10.495], [7.85, 9.579, 5.162], [8.103, 9.506, 9.79], [6.425, 9.243, 5.92], [7.815, 1.216, 8.376], [9.622, 6.257, 5.837], [5.628, 2.714, 8.655], [5.125, 8.106, 10.948], [2.722, 2.695, 10.475], [1.875, 5.729, 12.179], [0.784, 2.546, 5.317], [5.471, 4.987, 5.368], [0.204, 5.222, 5.137], [9.85, 6.064, 7.456], [5.418, 7.735, 9.373], [6.953, 2.134, 9.457], [1.934, 9.822, 9.289], [6.724, 6.075, 7.429], [6.476, 6.536, 8.962], [10.132, 4.05, 9.156], [3.712, 3.878, 10.05], [0.988, 5.04, 11.025], [9.876, 7.841, 5.49], [8.093, 5.905, 5.328], [4.587, 9.649, 11.181], [2.8, 4.302, 5.256], [1.184, 4.244, 7.33], [8.827, 8.09, 10.206], [6.608, 1.279, 10.756], [1.329, 5.837, 9.598], [2.145, 1.944, 9.181], [2.627, 10.292, 12.92], [4.831, 4.088, 8.92], [5.762, 5.229, 9.582], [3.598, 0.368, 7.541], [8.024, 10.09, 8.285], [2.565, 7.222, 12.296], [6.519, 7.896, 11.675], [4.524, 2.376, 5.852], [1.084, 0.961, 5.62], [5.212, 10.276, 5.536], [9.383, 9.387, 5.732], [1.006, 10.529, 12.927], [9.445, 2.599, 11.609], [3.519, 1.653, 11.413], [1.238, 4.073, 5.718], [2.177, 0.593, 8.33], [4.113, 4.438, 7.509], [5.077, 0.601, 13.323], [6.049, 7.687, 5.521], [4.044, 7.105, 11.653], [2.629, 0.649, 5.14], [10.325, 8.278, 9.595], [9.79, 2.385, 13.227], [6.734, 9.429, 7.522], [9.28, 9.691, 7.337], [1.032, 0.646, 7.208], [7.79, 3.485, 9.887], [1.502, 3.496, 11.171], [1.756, 8.176, 11.322], [10.432, 10.447, 5.039], [4.257, 4.004, 5.952], [10.127, 3.758, 14.033], [7.976, 6.866, 9.555], [0.946, 9.161, 10.371], [0.402, 10.314, 11.392], [0.467, 5.274, 8.35], [3.969, 0.295, 12.164], [9.032, 8.12, 11.791], [0.717, 1.572, 13.284], [6.55, 6.152, 5.835], [6.01, 10.356, 21.99], [8.476, 8.936, 20.648], [3.46, 10.479, 22.103], [10.258, 1.611, 16.829], [2.93, 1.686, 16.088], [0.733, 5.457, 19.953], [1.567, 1.678, 17.553], [0.483, 10.507, 22.146], [10.312, 1.933, 21.794], [2.402, 6.857, 18.387], [2.078, 10.486, 18.428], [9.548, 6.977, 14.265], [10.078, 5.27, 21.661], [10.196, 8.265, 16.934], [6.316, 1.676, 16.371], [5.826, 4.557, 17.216], [4.111, 3.574, 18.824], [7.402, 8.94, 16.714], [3.571, 7.137, 22.031], [8.5, 5.084, 20.477], [5.492, 2.325, 18.287], [1.075, 3.596, 21.94], [8.944, 6.962, 22.121], [7.231, 10.541, 20.42], [7.493, 6.171, 16.157], [4.807, 9.643, 15.85], [3.022, 4.961, 16.804], [9.399, 5.205, 15.206], [6.039, 1.88, 20.185], [3.705, 9.279, 17.593], [4.715, 8.819, 21.542], [2.404, 3.592, 20.414], [6.03, 7.917, 15.805], [3.227, 8.846, 20.128], [2.116, 10.542, 20.497], [7.627, 5.153, 13.724], [4.766, 1.633, 21.794], [8.305, 1.872, 17.02], [9.686, 5.047, 17.364], [10.137, 8.612, 21.698], [0.884, 7.022, 22.002], [5.986, 8.913, 19.91], [3.305, 5.384, 20.187], [4.858, 7.484, 17.5], [6.292, 2.323, 22.802], [1.165, 5.396, 17.731], [0.759, 1.713, 20.097], [9.162, 3.542, 22.502], [7.441, 6.911, 20.604], [7.764, 5.094, 17.913], [8.55, 1.452, 21.072], [7.565, 3.028, 18.482], [4.834, 5.52, 21.696], [4.307, 5.587, 18.21], [0.901, 5.861, 15.681], [5.091, 6.119, 14.882], [2.471, 7.385, 13.886], [3.991, 3.597, 21.865], [0.692, 8.717, 20.102], [5.888, 5.628, 19.856], [2.295, 8.876, 16.262], [6.063, 7.349, 21.978], [3.245, 1.728, 20.273], [2.198, 7.046, 20.433], [6.287, 4.528, 15.144], [4.819, 3.235, 14.633], [6.523, 4.875, 22.482], [1.538, 3.518, 18.386], [4.677, 1.176, 15.282], [8.13, 10.815, 18.468], [8.728, 8.82, 18.023], [7.352, 3.39, 21.563], [8.579, 1.438, 13.773], [2.97, 5.01, 14.584], [7.017, 8.523, 14.113], [8.063, 7.02, 18.676], [7.886, 7.077, 13.101], [0.837, 8.071, 15.259], [0.344, 9.526, 13.968], [8.073, 3.69, 15.991], [9.861, 5.102, 11.333], [7.429, 10.494, 12.378], [4.637, 11.064, 18.101]]}, "run_times": ["melt and quench of 2 cells with the learned potential PET-MAD, 64 runs (155 atoms): 3,767 to 5,596 s each on 4 vCPUs (AMD EPYC, Intel Xeon).", "r²SCAN relaxation, 128 runs (155 atoms): 109 to 782 s each on 16 vCPUs (AMD EPYC, Intel Xeon).", "HSE06 single point, 3 runs (155 atoms): 532 to 714 s each on 16 vCPUs (AMD EPYC, Intel Xeon)."]}